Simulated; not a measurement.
{"formula": "Rb3NpF6", "space_group": "P2_1/c", "property": "relaxed structure and formation energy", "method": {"name": "r²SCAN", "program": "dft", "known_error": "On compounds of Pa to Cm in our tests, with or without rVV10, it missed over 50 measured formation enthalpies by 0.07 to 0.08 eV per atom and 147 volumes by 2.2% on average."}, "notes": ["A learned potential took the relaxation's first steps, and DFT finished it. No distortion of lower symmetry was looked for, except any that an order of spins or orbitals brings, so the crystal may be unstable against one.", "The values with spin–orbit coupling rest on a further run, with no atom moved and the spins started along c. All the others leave it out. With Pa to Cm we haven't tested the coupling's effect on the formation energy against measurement, and it can differ much between functionals and between programs.", "The hull is built from a list of measured and predicted phases of these elements, in the same method. Most of those were relaxed by a learned potential and then loosely by DFT, which in a few left the potential's cell as it was.", "In our tests the cohesive energies of Th to Cm missed by up to 1 eV per atom.", "A label such as Rb1 counts that element's sites, in the structure's order.", "The formation energy is relative to bcc Rb, α-Np and F₂ molecules.", "Our list of phases has no other structure of this formula, so none was compared.", "A partly filled 5f shell has several states in r²SCAN, and a calculation can end in one that is up to 0.1 eV per atom above the lowest, with another gap and another ranking of the magnetic orders.", "The moments on neptunium are the spins alone, without the orbital moment, which opposes the spin and is usually as large or larger. The real moments on neptunium, and their order, may be quite different, or they may vanish.", "Neptunium has no stable isotope, so this crystal is radioactive.", "With spin–orbit coupling a gap in r²SCAN is usually too narrow, so it needn't be nearer the real one than the gap without.", "r²SCAN can choose the wrong magnetic order, or give one to a crystal that really has none."], "caution": "Some of these results are doubtful; see the notes after them.", "structure": {"cell": {"a": 6.681, "b": 6.949, "c": 11.389, "beta": 123.44}, "sites": [["Rb", "2a", 0, 0, 0], ["Rb", "4e", 0.2166, 0.0546, 0.7417], ["Np", "2d", 0.5, 0, 0.5], ["F", "4e", 0.1702, 0.1809, 0.4456], ["F", "4e", 0.2403, 0.7387, 0.4177], ["F", "4e", 0.397, 0.0652, 0.2738]], "relaxed_in": "r²SCAN", "before_relaxation": {"source": "a calculated one from the Alexandria database", "space_group": "P2_1/c", "cell": {"a": 6.753, "b": 7.01, "c": 11.681, "beta": 124.52}, "sites": [["Rb", "2a", 0, 0, 0], ["Rb", "4e", 0.227, 0.0506, 0.7441], ["Np", "2d", 0.5, 0, 0.5], ["F", "4e", 0.1747, 0.178, 0.45], ["F", "4e", 0.2544, 0.7347, 0.4248], ["F", "4e", 0.3954, 0.0614, 0.2783]]}}, "values": {"formation_energy_eV_per_atom": -3.385, "energy_above_hull_meV_per_atom": 47, "cohesive_energy_eV_per_atom": 4.57, "band_gap_eV": 1.08, "gap_is_direct": true, "least_direct_gap_eV": 1.08, "density_g_per_cm3": 4.57, "volume_Å3_per_atom": 22.06, "magnetic_order": "ferromagnetic", "kind_of_order_is_decided_in_this_method": false, "net_moment_μB_per_formula_unit": 4.0, "formation_energy_with_spin_orbit_eV_per_atom": -3.358, "band_gap_with_spin_orbit_eV": 0.75, "dimensions_of_bonding": 3, "is_polar": false, "nearest_neighbours_Å": {"Np–F": 2.3, "Rb–F": 2.71}, "neighbours": {"Rb1": "6 F (2 at 2.71 and 4 at 2.80 Å) [RbF₆ octahedron, angles 82 to 98°]", "Rb2": "7 F at 2.80 to 3.33 Å [1 more F at 3.79 Å]", "Np": "6 F (2 at 2.30 and 4 at 2.32 Å) [NpF₆ octahedron, angles 86 to 94°]", "F1": "1 Np at 2.30 Å and 4 Rb at 2.71 to 3.33 Å", "F2": "1 Np at 2.32 Å and 3 Rb (2 at 2.80 and 1 at 2.93 Å)", "F3": "1 Np at 2.32 Å and 3 Rb (1 at 2.80, 1 at 2.81 and 1 at 2.84 Å)"}, "shortest_distances_of_other_pairs_Å": {"Rb–Rb": 3.85, "Rb–Np": 3.96}, "lowest_mixture_of_other_formulas": [{"formula": "RbNpF4", "space_group": "Pnma", "share_of_atoms": 0.6, "formation_energy_eV_per_atom": -3.808, "structure_is_from": "Alexandria"}, {"formula": "RbF", "space_group": "Fm-3m", "share_of_atoms": 0.4, "formation_energy_eV_per_atom": -2.87, "structure_is_from": "the Materials Project"}], "energy_above_that_mixture_meV_per_atom": 47}, "notes_on_the_results": {"notes": ["The lowest orders that were compared lie within 1 meV per magnetic atom of each other, so in this method the crystal would order only below about 10 K, if at all, unless other pairs of spins couple more strongly.", "The relaxed crystal is itself among the listed phases, one from Alexandria.", "The magnetic order is undecided, since the lowest states are too close to rank with confidence.", "The gap depends on the order: in r²SCAN and on the same k-points, another state, with opposed spins and no net moment, has a gap that is 0.05 eV wider.", "The band gap is direct, at Γ. Both edges of the gap belong to the majority spin. r²SCAN puts the filled 5f levels of neptunium too high and the empty ones too low, so the real gap may be much wider than r²SCAN's, as it was by 1.5 to 2 eV in our tests of three dioxides."]}, "run_times": {"relaxation_and_ground_state": ["The learned potential PET-OMat, first guess at the structure, which DFT may not use (20 atoms): 15 s on 4 vCPUs (AMD EPYC).", "r²SCAN single point, 4 runs (20 atoms, spin-polarised): from 72 s (16 k-points, light settings) to 3.1 min (24 k-points) on 4 vCPUs (Intel Xeon), summing to 6.9 min.", "r²SCAN single point, 10 runs (spin-polarised): from 14 s (20 atoms, 18 k-points, light settings) to 2.0 min (40 atoms, 48 k-points) on 16 vCPUs, summing to 7.2 min.", "r²SCAN relaxation (20 atoms, 48 k-points, spin-polarised, 7 steps): 4.7 min on 16 vCPUs (Intel Xeon).", "r²SCAN single point with band energies, 3 runs (20 atoms, spin-polarised): from 31 s (18 k-points, bands at 13 k-points) to 92 s (96 k-points, bands at 69 k-points) on 16 vCPUs, summing to 3.5 min.", "r²SCAN+SOC single point with band energies, 2 runs (20 atoms, 18 k-points): 9.2 min (bands at 13 k-points) and 18 min (with a search for the band edges over many further k-points) on 16 vCPUs (AMD EPYC).", "Together these used 12 vCPU-hours."]}}